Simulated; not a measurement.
{"formula": "La2CoIr3P4", "space_group": "P-4m2", "property": "magnetic ground state among collinear orders", "method": {"name": "r²SCAN", "program": "dft", "known_error": "On metals of V to Ni other than oxides and halides in our tests, it told rightly whether a magnet has a net moment or is an antiferromagnet in 82 of 96, made strong magnets' net moments 14% too large on average, and gave moments to 13 of 22 that have no magnetic order. Its competing phases and elements may have used any of our builds. Put on one zero, their energies agreed within 0.13 meV per atom in nine of ten, but about one magnetic run in fifty ended in another state."}, "notes": ["The moments are spins alone, and a site's is that within a sphere whose radius is about 0.4 of its atom's shortest bond.", "The values with spin–orbit coupling rest on a further run, with no atom moved and the spins started along c. All the others leave it out.", "r²SCAN puts the magnetic metals Cr, Fe and Co too low in energy beside many of their compounds, so one that has been made can seem unstable, most of all where that element is among its competing phases.", "Plain r²SCAN's moments in the antiferromagnetic metals that we tested were about right where the measured ones are large, but 1 to 2 μB too high where those are about 2 μB or less. Plain r²SCAN also gives moments, small or large, to many metals that have no magnetic order."], "caution": "Some of these results are doubtful; see the notes after them.", "structure": {"cell": {"a": 4.217, "c": 9.464}, "sites": [["La", "2g", 0, 0.5, 0.2545], ["Co", "1a", 0, 0, 0], ["Ir", "1b", 0.5, 0.5, 0], ["Ir", "2g", 0, 0.5, 0.6116], ["P", "1c", 0.5, 0.5, 0.5], ["P", "1d", 0, 0, 0.5], ["P", "2g", 0, 0.5, 0.8728]], "relaxed_in": "r²SCAN", "starting_structure": "a calculated one from the Alexandria database"}, "values": {"magnetic_order": "antiferromagnetic", "kind_of_order_is_decided_in_this_method": true, "net_moment_μB_per_formula_unit": 0.0, "site_moments_μB": {"Co": [1.36, -1.36]}, "with_spin_orbit": {"sizes_of_spin_moments_μB": {"Co": 1.35}}, "without_it_on_the_same_k_points": {"sizes_of_spin_moments_μB": {"Co": 1.37}}, "list_of_orders": [{"order": "the ground state's order (spins opposed in all of the Co–Co pairs at 4.22 Å and all at 9.46 Å)", "energy_meV_per_magnetic_atom": -32}, {"order": "spins opposed in all of the Co–Co pairs at 4.22 Å and none at 9.46 Å", "energy_meV_per_magnetic_atom": -29}, {"order": "parallel spins", "energy_meV_per_magnetic_atom": 0}, {"order": "spins opposed in none of the Co–Co pairs at 4.22 Å and all at 9.46 Å", "energy_meV_per_magnetic_atom": 4.0}]}, "ground_state": {"method": "r²SCAN", "program": "dft", "energy_above_hull_meV_per_atom": 29}, "notes_on_the_results": {"notes": ["By their coarse meshes of k-points, the list's energies can be several meV off.", "Spins are opposed in all of the Co–Co pairs at 4.22 Å and in none at 5.96 Å. The spins form alternating (111) layers, 2.8 Å apart.", "This is the lowest state found from seven collinear starts. The list's distances and energies, per Co, are from rougher runs with fewer k-points, on the structure relaxed from parallel spins. With the full k-points, and relaxed only where that promised a gain, this state lies 29 meV per Co below parallel spins. Relaxing this order promised next to no gain, so its structure is the one to which the parallel start relaxed. The list leaves out further states, from +43 up."]}}